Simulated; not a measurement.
{"formula": "Sr3SnO", "space_group": "Pm-3m", "property": "core-level shift in X-ray photoemission", "of": {"line": "Sn 3d", "reference": "white tin, in space group 141"}, "method": {"name": "r²SCAN without spin–orbit coupling, with a core electron taken out of one atom in a supercell of 40 atoms, and the valence electrons relaxed (ΔSCF). Our own script subtracts the reference crystal's result", "program": "VASP 6.6.1", "known_error": "In our tests on 43 lines of metals it missed the measured shifts by 0.3 eV on average, and Pd's and Pt's in intermetallics were about 0.6 too high."}, "notes": ["A positive shift is a higher binding energy than the reference's. The initial-state part is from the level's depth in the ground state, and the screening part is positive where the hole is screened less well than in the reference. Satellites, vibrations and surfaces are left out.", "The level's depth is from the crystal's own cell, and the screening part from two runs of the supercell with the same settings, with the hole and without. There the hole's atom is a species of its own, and the others may have softer PAW files.", "The reference was calculated at its measured structure."], "caution": "Some of these results are doubtful; see the notes after them.", "values": {"binding_energy_from_the_fermi_level_eV": 484.19, "binding_energy_shift_eV": -0.71, "initial_state_part_eV": -1.02, "screening_part_eV": 0.31, "counted_from": "the Fermi level", "reference_counted_from": "the Fermi level"}, "structure": {"cell": {"a": 5.121}, "sites": [["Sr", "3c", 0, 0.5, 0.5], ["Sn", "1a", 0, 0, 0], ["O", "1b", 0.5, 0.5, 0.5]], "relaxed_in": "r²SCAN+rVV10", "starting_structure": "a calculated one from the Materials Project"}, "measured": ["The measured binding energy of the core level of its Sn atoms is 483.87 eV, for the 3d5/2 line, counted from the Fermi level, by x-ray photoelectron spectroscopy, on a film (Huang et al., arXiv:1909.12270, 2019)."], "ground_state": {"method": "r²SCAN+rVV10", "program": "our DFT code", "energy_above_hull_meV_per_atom": 0, "magnetic_order": "none"}, "notes_on_the_results": {"notes": ["The crystal has too few states at the Fermi level to take the hole's electron, so the supercell is left charged, with no correction for that. The energies may be too low by 0.1 to 0.3 eV.", "The remaining notes are on the crystal's structure and ground state.", "The ground state's bands, in r²SCAN+rVV10, touch or overlap only slightly, and that functional can close a real gap."]}, "run_times": {"this_property": ["VASP, r²SCAN ground state with its core levels, 2 runs: 32 s (5 atoms, 686 k-points) and 51 s (2 atoms, 4,320 k-points) on 16 vCPUs (AMD EPYC).", "VASP, r²SCAN ΔSCF core-level binding energy from a ground state and a core-hole run, 3 runs (3×3×3 k-mesh): from 2.8 min (32 atoms) to 4.2 min (40 atoms) on 16 vCPUs (AMD EPYC), summing to 10 min.", "Together these used 3.2 vCPU-hours.", "Its runs, timed or not, include those on its reference."]}}